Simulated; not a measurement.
{"formula": "CrTi2Te6", "space_group": "C2/m", "property": "altermagnetism and spin splitting", "method": {"name": "r²SCAN+rVV10", "program": "dft", "known_error": "Its classing of a given order agreed with a second analysis for all 137 antiferromagnets in our tests, so it is as sure as the calculated order and structure."}, "notes": ["These values belong to the calculated collinear order, which may well not be the real one, and another order would have others.", "The values leave out spin–orbit coupling.", "The remaining notes are on the crystal's structure and ground state.", "r²SCAN+rVV10 can give a metal moments that are too large, or that the real one lacks, and can choose the wrong order."], "caution": "The crystal's structure or ground state is in some doubt; see the notes after the results.", "structure": {"cell": {"a": 14.576, "b": 3.809, "c": 9.264, "beta": 108.92}, "sites": [["Cr", "2a", 0, 0, 0], ["Ti", "4i", 0.3352, 0, 0.6718], ["Te", "4i", 0.0239, 0, 0.3049], ["Te", "4i", 0.3074, 0, 0.3595], ["Te", "4i", 0.362, 0, 0.9763]], "relaxed_in": "r²SCAN+rVV10", "starting_structure": "a calculated one from the Alexandria database"}, "values": {"is_altermagnet": false, "largest_spin_moment_within_a_sphere_μB": 2.99}, "ground_state": {"method": "r²SCAN+rVV10", "program": "dft", "energy_above_hull_meV_per_atom": 3, "magnetic_order": "antiferromagnetic", "kind_of_order_is_decided_in_this_method": false}, "notes_on_the_results": {"notes": ["In the calculated order, spins are parallel out to 3.81 Å, and opposed in all of the Cr–Cr pairs at 7.53 Å and in none at 7.62 Å. The real crystal's pattern can be another.", "It isn't an altermagnet, since a translation takes one spin's atoms to the other's, which makes the two spins' bands the same at every k-point. None of the orders that were searched is one.", "The remaining notes are on the crystal's structure and ground state.", "The magnetic order is undecided, since the lowest states are too close to rank with confidence."]}}